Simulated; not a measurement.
{"formula": "AlTi4S8", "space_group": "F-43m", "property": "relaxed structure and formation energy", "method": {"name": "r²SCAN", "program": "dft", "known_error": "On compounds other than oxides and halides in our tests, it missed measured formation enthalpies by 0.06 eV per atom and volumes by 1.6% on average. Its competing phases and elements may have used any of our builds. Put on one zero, their energies agreed within 0.13 meV per atom in nine of ten, but about one magnetic run in fifty ended in another state."}, "notes": ["A learned potential took the relaxation's first steps, and DFT finished it. No distortion of lower symmetry was looked for, except any that an order of spins or orbitals brings, so the crystal may be unstable against one.", "The hull is built from a list of measured and predicted phases of these elements, in the same method. Most of those were relaxed by a learned potential and then loosely by DFT, which in a few left the potential's cell as it was.", "In our tests the cohesive energies of 22 transition metals missed by 0.4 eV per atom on average, and a compound carries its elements' errors in proportion.", "The states at the Fermi level are averaged over about 0.1 eV.", "A label such as S1 counts that element's sites, in the structure's order.", "The formation energy is relative to fcc Al, ω-Ti (lower in r²SCAN than its usual form) and orthorhombic S₈.", "Our list of phases has no other structure of this formula, so none was compared.", "Without a U, r²SCAN can turn an insulating sulfide or selenide with moments into a metal, as r²SCAN did GaV₄S₈ in our tests, though most such metals had no gap in HSE06 either.", "r²SCAN can give a metal moments that are too large, or that the real one lacks, and can choose the wrong order."], "structure": {"cell": {"a": 9.996}, "sites": [["Al", "4a", 0, 0, 0], ["Ti", "16e", 0.3875, 0.3875, 0.3875], ["S", "16e", 0.1312, 0.1312, 0.1312], ["S", "16e", 0.6242, 0.6242, 0.6242]], "relaxed_in": "r²SCAN", "before_relaxation": {"source": "a calculated one, made by putting other elements into a structure from the Materials Project or the Crystallography Open Database and relaxing it with the learned potential PET-OMat", "space_group": "F-43m", "cell": {"a": 9.997}, "sites": [["Al", "4a", 0, 0, 0], ["Ti", "16e", 0.3882, 0.3882, 0.3882], ["S", "16e", 0.1317, 0.1317, 0.1317], ["S", "16e", 0.6253, 0.6253, 0.6253]]}}, "values": {"formation_energy_eV_per_atom": -1.536, "energy_above_hull_meV_per_atom": 0, "cohesive_energy_eV_per_atom": 5.07, "band_gap_eV": 0.0, "states_at_fermi_level_per_eV_per_atom": 0.19, "unenhanced_sommerfeld_coefficient_mJ_per_K2_per_mol_of_atoms": 0.44, "density_g_per_cm3": 3.16, "volume_Å3_per_atom": 19.21, "magnetic_order": "antiferromagnetic", "kind_of_order_is_decided_in_this_method": true, "net_moment_μB_per_formula_unit": 0.0, "dimensions_of_bonding": 3, "is_polar": false, "nearest_neighbours_Å": {"Al–S": 2.27, "Ti–S": 2.37}, "neighbours": {"Al": "4 S at 2.27 Å [AlS₄ tetrahedron]", "Ti": "6 S (3 at 2.37 and 3 at 2.57 Å) and 3 Ti at 3.18 Å [TiS₆ octahedron, angles 81 to 95°]", "S1": "1 Al at 2.27 Å and 3 Ti at 2.57 Å", "S2": "3 Ti at 2.37 Å"}, "lowest_mixture_of_other_formulas": [{"formula": "Ti7S12", "space_group": "P-1", "share_of_atoms": 0.487, "formation_energy_eV_per_atom": -1.574, "structure_is_from": "the Materials Project"}, {"formula": "Ti2S3", "space_group": "Cc", "share_of_atoms": 0.321, "formation_energy_eV_per_atom": -1.641, "structure_is_by_analogy": true}, {"formula": "Al2S3", "space_group": "I4_1/amd", "share_of_atoms": 0.192, "formation_energy_eV_per_atom": -1.244, "structure_is_from": "the Materials Project"}], "energy_above_that_mixture_meV_per_atom": -4}, "notes_on_the_results": {"notes": ["Through its 4 S, Al shares corners with 12 Ti. Through its 6 S, Ti shares edges with 6 Ti, and corners with 3 Al.", "The relaxed crystal is itself among the listed phases, one built by analogy with a form of GaTi₄S₈."]}, "run_times": {"relaxation_and_ground_state": ["The learned potential PET-MAD, first guess at the structure, which DFT may not use (13 atoms): 16 s on 4 vCPUs (AMD EPYC).", "r²SCAN single point, 8 runs (13 atoms): from 8 s (5×5×5 k-mesh, light settings) to 25 s (5×5×5 k-mesh, spin-polarised, light settings) on 4 vCPUs (AMD EPYC), summing to 2.2 min.", "r²SCAN single point, 4 runs (26 atoms, spin-polarised): from 10 s (64 k-points, light settings) to 34 s (216 k-points) on 16 vCPUs (AMD EPYC), summing to 79 s.", "r²SCAN relaxation, 2 runs (spin-polarised): 15 s (13 atoms, 6×6×6 k-mesh, 5 steps) and 28 s (26 atoms, 72 k-points, 6 steps) on 16 vCPUs (AMD EPYC).", "r²SCAN single point (26 atoms, 64 k-points, spin-polarised, light settings): 20 s on 16 vCPUs (AMD EPYC).", "r²SCAN single point with band energies (26 atoms, 216 k-points, bands at 63 k-points, spin-polarised): 58 s on 16 vCPUs (AMD EPYC).", "Together these used 63 vCPU-minutes."]}}